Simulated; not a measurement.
{"property": "adsorption energy", "adsorbate": "ZnEt2", "adsorbate_name": "diethylzinc", "adsorbate_formula": "C4H10Zn", "surface": "bare bixbyite Y₂O₃(111)", "series": ["Adsorption of ZnEt2 on bare oxides, changing the oxide", "Adsorption of ZnEt2 on bixbyite Y₂O₃(111), changing how the surface is ended"], "definition": "The energy of the slab with one adsorbate, less those of the relaxed clean slab and the free adsorbate, so that a negative one means binding. It has no zero-point, thermal or spin–orbit term.", "method": "Plane-wave PAW DFT, with a dipole correction and Gaussian smearing of 0.01 eV, extrapolated to none. r²SCAN+rVV10 relaxed the slabs at a cutoff of 570 eV with the Γ point. rev-vdW-DF2, RPBE-D3, HSE06-D3 and ωB97M-V are self-consistent single points on those structures, at 510 eV (570 for ωB97M-V). D3 is the dftd3 library's, with zero damping for RPBE and Becke–Johnson damping for HSE06. The free adsorbate is in a box, at Γ, relaxed from a conformer that the learned potential OrbMol chose. The DFT code's cutoffs are the middle of a smooth edge, and its single points have its search for lower electronic states. The slab's runs have no spin, and that with the adsorbate was tested for a magnetic state.", "slab": "The slab was cut from the bulk crystal, with 3 trilayers, of which the lowest is held. Its back is bare and relaxed. Its cell has 72 O and 48 Y, and one adsorbate on one side, which is 0.52 per nm².", "search": "The learned potential PET-MAD with D3 and another learned potential proposed poses from 240 starts and 48 further moves. DFT took a few steps in 10 trials, and went on to relax 2. The search was for the whole molecule, and didn't look for its reactions, whose products may lie much lower. Starts were put in contact, so a barrier may lie between the gas and a structure here.", "known_errors": "Against 25 measured energies of small molecules on bare MgO, TiO₂ and ZnO, r²SCAN+rVV10 passed our check. It missed them by 0.12 eV on average (20% of their mean), always binding too strongly, and changes between like cases by 0.08 eV (23%). The other methods' errors in the energies were 9% in rev-vdW-DF2, 17% in RPBE-D3, 24% in HSE06-D3 and 19% in ωB97M-V. None of those adsorbates had Zn, so this case counts as unchecked. In 76 adsorptions of molecules on silicon and, less often, its oxide and nitride, mostly weak ones, the mean differences from our values corrected to CCSD(T) were 8% (0.05 eV) for r²SCAN+rVV10, 10% for rev-vdW-DF2, 12% for ωB97M-V, 15% for RPBE-D3 and 17% for HSE06-D3. In 70 random cases, two searches that were at least as thorough as this one differed by over 0.05 eV in five (by up to 1.2 eV, or about 50%), and in a sixth only one of them found a minimum with the molecule whole. So a lower structure is missed in a few per cent or more. In 25 cases, 1.3 to 2 times the area moved the energy by 0.02 eV on average (1%), and 0.19 at most. In 27 cases on nine crystalline faces, a slab half as thick again moved it by 0.01 eV on average (1%) and 0.08 at most, but on rutile TiO₂(110) the thickness moved it by up to 0.3 eV (12%).", "adsorption_energy_eV": {"r²SCAN+rVV10": -1.9, "rev-vdW-DF2": -1.44, "RPBE-D3": -1.37, "HSE06-D3": -2.01, "ωB97M-V": -1.93}, "agreement": "The 5 functionals agree on the sign. They span 0.64 eV, or 34% of r²SCAN+rVV10's value.", "log10_of_the_desorption_rate_per_s": {"about": "Only an estimate, which takes the binding energy for the barrier. Its prefactor of 1e16 per second is assumed, and could be off by two or three powers of ten. Each 0.1 eV of error in the energy is about another, and r²SCAN+rVV10 mostly binds too strongly, so the true rate is probably higher, and may lie outside the range. A reaction may come first.", "150 °C": {"r²SCAN+rVV10": -7, "range_over_the_functionals": [-8, 0]}, "300 °C": {"r²SCAN+rVV10": -1, "range_over_the_functionals": [-2, 4]}}, "in_r²SCAN+rVV10": {"geometry": {"about": "A bond here is a distance within 0.4 Å of the sum of two covalent radii, or 0.3 Å with H.", "binding": "Its Zn is bonded to 1 O of the surface; 2 of its C are each bonded to 1 Y of the surface.", "bonds_to_the_surface": {"adsorbate Zn (which had bonds to 2 C) to surface O (which had bonds to 3 Y)": {"ang": [2.02], "bond_index_ICOBI": [0.15]}, "adsorbate C (which had bonds to 1 C, 2 H and 1 Zn) to surface Y (which had bonds to 5 O)": {"ang": [2.89, 2.9], "bond_index_ICOBI": [0.14, 0.15]}}, "height_of_its_lowest_Zn_over_the_outermost_O_ang": 1.22, "its_most_changed_bonds_free_and_adsorbed_ang": {"Zn–C": [[1.93, 2.012], [1.93, 2.003]], "C–H": [[1.092, 1.103], [1.092, 1.102], [1.096, 1.103], [1.096, 1.102]]}, "angles_free_and_adsorbed_deg": {"at its bonded Zn": [[179.8], [138.7]]}, "largest_move_in_the_slab_but_for_H_ang": {"O": 0.14}, "shortest_distance_to_its_periodic_images_ang": 8.37}, "parts_of_the_energy_eV": {"straining_the_slab": 0.22, "straining_the_adsorbate": 0.52, "joining_the_two_in_those_shapes": -2.64}, "rVV10's_term_within_the_whole_eV": -0.52, "bader_charges_e": {"net_on_the_adsorbate's_atoms": -0.14, "at_its_closest_bonds_before_and_after": {"adsorbate Zn (which had bonds to 2 C)": [0.78, 0.89], "surface O (which had bonds to 3 Y)": [-1.46, -1.43], "adsorbate C (which had bonds to 1 C, 2 H and 1 Zn)": [-0.31, -0.36], "surface Y (which had bonds to 5 O)": [2.17, 2.17]}}, "dipole_of_the_free_adsorbate_debye": 0.04, "shift_of_the_vacuum_level_on_adsorption_eV": -0.08, "structure": {"about": "In Å, from the slab's nearest atom, with z along the outward normal.", "cell_ang": [[14.966, 0.0, 0.0], [-7.483, 12.961, 0.0], [0.0, 0.0, 32.0]], "adsorbate": ["Zn 0.15 1.30 1.54", "C 3.09 0.47 1.84", "C 2.10 1.64 1.89", "H 4.11 0.77 2.12", "H 2.79 -0.34 2.51", "H 3.17 0.00 0.85", "H 2.50 2.48 1.30", "H 2.09 2.03 2.91", "C -1.81 3.56 1.72", "C -1.63 2.07 2.04", "H -1.77 3.74 0.63", "H -2.75 3.99 2.10", "H -1.01 4.17 2.15", "H -1.65 1.95 3.13", "H -2.53 1.51 1.73"], "nearest_atoms_of_the_slab": ["O 0.00 0.00 0.00", "Y 1.77 1.11 -0.93", "Y -1.80 1.18 -0.71", "Y -3.92 4.71 -0.55", "O -1.96 5.31 -1.49", "O 2.35 -0.95 -1.48", "O -3.59 -0.02 -0.16", "Y 0.15 4.86 -0.92", "O 0.06 2.62 -1.05", "O 3.71 2.12 -1.13", "O -3.38 2.61 -1.34", "Y 3.88 -2.36 -0.57", "O 5.40 -0.83 -1.33", "O 2.03 -3.12 0.32", "O -3.68 6.70 0.32", "Y 4.21 4.33 -0.95", "Y 5.87 1.32 -0.72", "Y -5.29 1.40 -0.50", "O -5.70 3.48 0.01", "O 0.03 6.91 -0.14", "Y 0.40 -2.11 -0.72", "O 2.33 5.52 -1.04"]}}, "orbital_levels_from_the_vacuum_eV": {"about": "A thin slab's edges differ from a thick crystal's, and may be those of either face. An empty level within 1.2 eV of the vacuum is left out.", "r²SCAN+rVV10": {"clean_slab_over_the_whole_zone": {"highest_filled": -5.7, "lowest_empty": -2.19}, "free_adsorbate": {"highest_filled": -5.64}, "with_the_adsorbate_on_the_mesh": {"highest_filled": -5.63, "lowest_empty": -2.06, "shares_of_those_on_the_adsorbate": [0.0, 0.02]}}, "HSE06": {"clean_slab_over_the_whole_zone": {"highest_filled": -6.37, "lowest_empty": -1.99}, "free_adsorbate": {"highest_filled": -6.17}, "with_the_adsorbate_on_the_mesh": {"highest_filled": -6.31, "lowest_empty": -1.86, "shares_of_those_on_the_adsorbate": [0.0, 0.01]}}}, "runs_below": "They are those on the slab with its adsorbate, and any that ran out of memory. The references' had like inputs, and are left out with their warnings. The first steps were stopped after six on purpose, which the DFT code can call a failure.", "run_times": ["run in the DFT code that needed more memory: 34 s on 8 vCPUs (AMD EPYC).", "relaxations with a learned potential, and not DFT (135 atoms): 40 s on one shared H100.", "search for poses with the learned potential PET-MAD-S 1.6.0 and D3 (135 atoms): 2,247 s on 16 vCPUs (AMD EPYC).", "r²SCAN+rVV10 first steps from several poses in the DFT code, 3 runs (135 atoms): 424 to 896 s each on 8 vCPUs (AMD EPYC).", "r²SCAN+rVV10 relaxation, 2 runs (135 atoms): 84 to 172 s each on 8 vCPUs (AMD EPYC, Intel Xeon).", "r²SCAN+rVV10 single point, 2 runs (135 atoms): 247 to 307 s each on 16 vCPUs (AMD EPYC).", "rev-vdW-DF2 and RPBE single points (135 atoms): 131 s on 8 vCPUs (AMD EPYC).", "HSE06 single point (135 atoms): 19 s on one H200.", "ωB97M-V single point (135 atoms): 39 s on one H200."]}